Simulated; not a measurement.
{"formula": "Na2UO4", "space_group": "Pbca", "property": "effective masses", "method": {"name": "r²SCAN without spin–orbit coupling or phonons, as the bare bands' conductivity masses, averaged over each edge's carriers at 300 K", "program": "The DFT code and BoltzTraP2 26.3.1"}, "notes": ["A carrier's mass is the harmonic mean over directions.", "The distance to the next band is the least at one k-point, among the states within 0.1 eV of the edge.", "A density-of-states mass gives the effective density of states at 300 K, and can lie under the conductivity mass where a band isn't parabolic.", "Values are capped at 50 mₑ. A heavier mass is only rough, and the interpolation's noise can make it far too light.", "In reality an actinide's 5f bands are much changed by spin–orbit coupling and by correlation, which are left out, so the figures for any edge that is made of them are only a rough guide.", "Coordinates of k are in the reciprocal axes of the conventional cell.", "The remaining notes are on the crystal's structure and ground state.", "A real form can lie above another if it is made at high pressure or temperature. DFT can also misrank two forms, as r²SCAN puts rutile above anatase, and hcp Co above bcc.", "Where empty 5f levels set the gap, that in r²SCAN can be far narrower than a hybrid functional's, and we haven't tested it against measurement.", "With spin–orbit coupling a gap in r²SCAN is usually too narrow, so it needn't be nearer the real one than the gap without."], "caution": "Some of these results are doubtful; see the notes after them.", "structure": {"cell": {"a": 5.772, "b": 5.962, "c": 11.674}, "sites": [["Na", "8c", 0.0042, 0.0585, 0.3349], ["U", "4a", 0, 0, 0], ["O", "8c", 0.1141, 0.5401, 0.653], ["O", "8c", 0.2017, 0.7076, 0.9507]], "relaxed_in": "r²SCAN", "starting_structure": "a calculated one from the Materials Project"}, "values": {"electron_mass_mₑ": "over 50", "electron_masses_by_direction_mₑ": {"along b": 45, "along a": "over 50", "along c": "over 50"}, "electron_density_of_states_mass_mₑ": 36, "effective_density_of_conduction_states_at_300_K_per_cm3": 5.3e+21, "conduction_bottom_at": "Γ", "distance_to_the_next_conduction_band_eV": 0.0, "hole_mass_mₑ": 3.4, "hole_masses_by_direction_mₑ": {"along c": 2.5, "along a": 3.4, "along b": 5.4}, "hole_density_of_states_mass_mₑ": 5.0, "effective_density_of_valence_states_at_300_K_per_cm3": 2.8e+20, "valence_top_at": "near k = (0, 0.21, 0)", "distance_to_the_next_valence_band_eV": 0.0}, "ground_state": {"method": "r²SCAN", "program": "dft", "energy_above_hull_meV_per_atom": 18, "magnetic_order": "none"}, "notes_on_the_results": {"notes": ["Electrons, whose edge lies at Γ: 44.6 mₑ along b, 56 along a and 11000 along c, with a harmonic mean of 74. Their density-of-states mass, with all bands and valleys, is 35.5 mₑ. Two bands meet at the edge, to within 5 meV.", "With spin–orbit coupling the valence top is at Γ, so the holes' masses may differ from these.", "The remaining notes are on the crystal's structure and ground state.", "The crystal lies 18 meV per atom above another structure of this formula, one from the Materials Project in space group Pbam."], "on_the_method": {"known_error": "We have no test on bands as narrow as its electrons' and holes', whose masses depend strongly on the functional, and whose real carriers often hop as small polarons."}}, "run_times": {"this_property": ["r²SCAN single point with band energies, 6 runs (28 atoms, 24 k-points): from 12 s (bands at 36 k-points) to 63 s (bands at 320 k-points) on 16 vCPUs (AMD EPYC), summing to 3.1 min.", "r²SCAN single point with band energies (28 atoms, 24 k-points, bands at 1 k-point): 14 s on 4 vCPUs (AMD EPYC).", "BoltzTraP2, band interpolation and Boltzmann transport (28 atoms, 18 bands, 497 irreducible k-points): 14 s on 4 vCPUs (Intel Xeon).", "Together these used 52 vCPU-minutes."]}}